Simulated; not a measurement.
{"fragment": "cyclo[C(CC)CCHCCHCH]", "formula": "C8H3", "face": "Ru(10-11)", "about": "Part of a network of reactions for the thermal atomic layer deposition of Ru on itself. The slab was cut from the crystal at rev-vdW-DF2's lattice (a = 2.711, c = 4.276 Å), and is 6.5 Å thick, with its lowest 50% of atoms held. In rev-vdW-DF2 its surface energy is 10% above that of the lowest face that was tried, (0001). In rev-vdW-DF2's tests of this slab with Cl, CO and an adatom, a finer k-mesh than the energies' moved an energy of adsorption by up to 0.02 eV (1.0%), a wider cell (where the site was the same) by 0.008 eV (0.4%), and more held layers by 0.09 eV (4.8%), where the percentages are of those energies' mean size.", "method": "Plane-wave PAW DFT. rev-vdW-DF2 made the structures and vibrations, from starts that learned potentials proposed, and r²SCAN+rVV10, optB88-vdW and RPBE are single points on those structures. optB88-vdW is close kin to rev-vdW-DF2, so their agreement shows little, and RPBE has no dispersion, so it binds large fragments too weakly. A star marks what is adsorbed. Each fragment is alone in its cell on a clean face, where a film that grows is crowded and rough. Energies are electronic, with no zero-point energy unless they say so. The slab is Ru56, with its lowest 28 atoms held, in a cell of 0.93 nm² by 22.5 Å, with a dipole correction. Its k-mesh is 2×2 shifted for structures and 3×3 for energies, which are extrapolated from a Gaussian smearing of 0.2 eV. Each energy had a search for lower electronic states. rev-vdW-DF2's also tested for a magnet, and the other methods have spin only where it found one. Free molecules and solids were relaxed in rev-vdW-DF2 too, in cells and meshes of their own, and each method has one cutoff for them and the slab. Atoms count as bonded within 1.22 times the sum of their covalent radii plus 0.1 Å, and hollows of different stacking aren't told apart. Wavenumbers are with the slab held still, so by the reduced mass the stretch of a bond to one of its atoms is too low, by up to about half where that atom is much the lighter.", "search": "The learned potential PET-MAD relaxed 112 starts, which were made by docking it at random sites. It then tried 96 changes to the lowest. Another learned potential relaxed 144 more starts. DFT relaxed 2 of the proposed structures.", "known_errors": ["Against 9 binding energies of H, O and small molecules on Ru, Rh and Ir, derived from measurements, the mean absolute error was 0.33 eV (29% of the mean size) in rev-vdW-DF2, 0.49 (43%) in r²SCAN+rVV10, 0.33 (29%) in optB88-vdW and 0.29 (25%) in RPBE. In rev-vdW-DF2, all of them were too strong. RPBE's error is mostly that of NH₃ and two alkanes, which it binds too weakly or not at all. In rev-vdW-DF2, 7 differences between them of over 0.2 eV (0.61 on average) were 25% off, and 100% had the right sign. So rev-vdW-DF2 missed our pass mark (0.2 eV and 25%, with differences under 50% off and 85% right in sign). Trends between faces are barely tested. No measured case had a halogen, a precursor or a large ligand, or was on Mo or a compound.", "A random 75 early fragments were searched again, about three times as hard and from another seed. In rev-vdW-DF2 that found a state over 0.1 eV lower (3% of a mean formation energy) in 6 of them, by at most 0.8 eV. The larger ones among them had had about 50 to 65 starts on PET-MAD, where later ones have 112."], "first_starts_that_became_something_else_on_PET-MAD": {"cyclo[C(CC)CCHCCHC]* + H*": 3, "[C]1[C][C]2[CH][C][C]1[CH][CH]2*": 1}, "formation_energy_eV": {"reaction": "8 CH4(g) → cyclo[C(CC)CCHCCHCH]* + 14.5 H2(g)", "rev-vdW-DF2": 8.03, "r²SCAN+rVV10": 9.02, "optB88-vdW": 8.33, "RPBE": 10.94, "range": "2.91 eV, 32% of their mean size (0.99 eV without RPBE)", "signs": "agree"}, "in_rev-vdW-DF2": {"bonded": "C to 4 Ru; C to 2 Ru (×3); C to 1 Ru (×3)", "bonds_to_the_slab_Å": {"C1–Ru(s)": [2.08, 2.08, 2.3, 2.35], "C2–Ru(s)": [2.03, 2.16], "C3–Ru(s)": [2.24], "C4–Ru(s)": [2.13, 2.14], "C5–Ru(s)": [2.13], "C7–Ru(s)": [2.05, 2.35], "C8–Ru(s)": [2.18]}, "own_bonds_Å": {"C1–C2": 1.39, "C2–C3": 1.44, "C3–C4": 1.49, "C4–C5": 1.47, "C5–C7": 1.46, "C7–C8": 1.46, "C3–C10": 1.46, "C8–C10": 1.42}, "bader_charge_e": -1.44, "bader_charges_e": {"C1": -0.45, "C2": -0.3, "C3": -0.03, "C4": -0.27, "C5": -0.12, "C7": -0.26, "C8": -0.12, "C10": -0.08}, "work_function_eV": {"clean": 5.2, "with_it": 4.74}, "d_band_centre_of_the_bonded_atoms_when_clean_eV": -1.38, "largest_move_of_a_slab_atom_Å": 0.17, "wavenumbers_cm-1": "154 206 232 268 344 375 390 420 463 494 509 540 563 613 639 710 724 786 830 891 915 1008 1061 1116 1168 1199 1223 1316 1341 1400 2950 3060 3072", "poses_and_their_eV_above_it_on_the_structures_mesh": [["C to 4 Ru; C to 2 Ru (×3); C to 1 Ru (×3)", 0.0], ["C to 3 Ru (×2); C to 1 Ru (×4); C to 2 Ru (×2)", 0.32]], "structure_Å": "C1 0.00 0.00 0.98; C2 -0.10 1.30 1.47; C3 0.75 2.43 1.76; C4 0.18 3.78 1.52; C5 1.09 4.91 1.74; H6 0.71 5.92 1.98; C7 2.52 4.66 1.63; C8 3.03 3.38 2.12; H9 4.00 3.33 2.63; C10 2.14 2.27 2.17; H11 2.44 1.33 2.65; Ru(s) 1.22 -1.19 -0.21; Ru(s) 1.20 1.53 -0.24; Ru(s) -1.41 -1.23 0.08; Ru(s) -1.55 1.52 0.08; Ru(s) 1.22 4.28 -0.29; Ru(s) -1.40 4.22 0.17; Ru(s) 3.49 5.62 0.10; Ru(s) 3.52 2.84 0.06"}, "run_times": ["a search for a fragment's poses with the learned potential PET-MAD (67 atoms): 602 s on 16 vCPUs (Intel Xeon).", "relaxations with a learned potential, and not DFT (67 atoms): 26 s on one shared H100.", "rev-vdW-DF2 relaxation of a slab, 3 runs (56 to 67 atoms): 27 to 103 s each on 16 vCPUs (AMD EPYC, Intel Xeon).", "rev-vdW-DF2 single point on a slab, with a search for lower electronic states, 3 runs (56 to 67 atoms): 19 to 293 s each on 16 vCPUs (AMD EPYC, Intel Xeon).", "r²SCAN+rVV10 single point on a slab, with a search for lower electronic states, 2 runs (56 to 67 atoms): 117 to 134 s each on 16 vCPUs (AMD EPYC).", "optB88-vdW single point on a slab, with a search for lower electronic states, 2 runs (56 to 67 atoms): 45 to 77 s each on 16 vCPUs (AMD EPYC).", "RPBE single point on a slab, with a search for lower electronic states, 2 runs (56 to 67 atoms): 53 to 65 s each on 16 vCPUs (AMD EPYC, Intel Xeon).", "rev-vdW-DF2 force constants of an adsorbate by finite differences in the DFT code, 2 runs (67 atoms): 313 to 436 s each on 16 vCPUs (AMD EPYC, Intel Xeon)."]}